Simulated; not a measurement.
{"material": "amorphous Ta₂O₅ on GaAs", "family": "amorphous insulators on silicon, germanium and other cubic channels", "design": {"channel": "GaAs", "host": "Ta", "guest": null, "share": 0.3, "nitrogen": 0}, "what": "one periodic stack of amorphous Ta₂O₅ and GaAs(001), with two interfaces", "formula": "Ga48Ta36As40O102", "method": "A stack is periodic, with two abrupt interfaces on GaAs(001), and has no native oxide, interlayer, hydrogen or fixed charge. Both of the channel's faces end in Ga. The insulator has just enough extra anions to take the electrons of the faces' cut bonds. The insulator was melted and quenched between the faces by the learned potential PET-MAD, with every mass set to 25 u, under restraints that keep the channel whole, its back bonds free of anions, the anions apart and the film unpolarised. Then r²SCAN relaxed it for up to about eight steps at one k-point, with the channel's inner planes held, and lined up the two sides by the potentials at their atoms. The insulator's edges are medians over 6 cells of the glass alone, which PET-MAD quenched and r²SCAN relaxed. They are from PBE0 with 1/ε∞ of exact exchange, in one snapshot of PET-MAD's zero-point and 300 K vibrations. The channel's edges are HSE06's at r²SCAN's lattice, with the valence edge raised as spin–orbit coupling raises r²SCAN's. The code is our DFT code, but for the channel's lattice and spin–orbit shift and the glass's ε∞, which are VASP's.", "check_against_measurements": {"summary": "This method failed its check, against internal photoemission from one group on 12 channels and photoemission from seven groups on silicon. Between channels, a change in the insulator's conduction edge over the channel's valence edge was 0.68 eV off (root mean square), where 0.5 was allowed and predicting no change gives 0.70. A change of insulator was 0.69 eV off for electrons, against 0.64, and 0.87 for holes, against 0.92. Without silica, both were about twice as far off as predicting no change. Against internal photoemission, the conduction edges of insulators other than silica lay 0.5 eV too low on silicon, on average, and 0.5 eV too high on germanium. Barriers for holes were 0.7 eV too high on average, and Al₂O₃'s and HfO₂'s on silicon 0.9 to 2.3 eV too high. Nine of the alloy channels weren't compared, SiGe among them. The channel's gap, which the barrier for electrons subtracts, is unchecked, as are the density, the permittivity and the bonds.", "properties": {}}, "caveats": ["The potential feels no long-range field, and it sets where the ions near the interface end up, and so the interface's dipole. Melting eight pairs again in r²SCAN moved their mean barriers by up to 0.7 eV, and the standard errors leave that out.", "A stack has a gap if r²SCAN gives it over 0.3 eV at its one k-point. The others are averaged in, and the mean is unsound if they are the majority.", "By our own rule, a cell is partly crystallised if its cations' strongest Bragg peak is over half a perfect crystal's. Glassy ones have 0.15 to 0.4 of it, and some lie between.", "The hybrid's gaps of these glasses can miss those of real films by about 2 eV either way. Silica's is 9.9 eV against a measured 8.9 (Afanas'ev and Stesmans, 2000)."], "this_stack": {"electron_barrier_ev": 1.361, "hole_barrier_ev": 3.086, "r2scan_gap_at_one_k_point_ev": 1.837}, "mean_of_all_stacks": {"electron_barrier_ev": 1.08, "hole_barrier_ev": 3.368, "percent_with_a_gap": 90.0}, "partly_crystallised": false, "strongest_bragg_peak_of_the_cations": 0.293, "mean_atom_of_the_channel_faces": {"bonds_to_insulator_anions": 2.0, "bonds_to_insulator_cations": 0.062, "bonds_along_the_face": 0.0, "share_with_under_four_bonds": 0.0}, "largest_force_left_ev_angstrom": 0.127, "quench_ps": 13.8, "structure_from_learned_potential": {"lattice_angstrom": [[11.336, 0.0, 0.0], [0.0, 11.336, 0.0], [0.0, 0.0, 32.014]], "sites_fractional": [["Ga", 0.0322, 0.0329, 0.443], ["Ga", 0.2293, 0.2467, 0.4492], ["Ga", 0.9905, 0.5047, 0.4332], ["Ga", 0.1951, 0.7111, 0.4421], ["Ga", 0.4996, 0.0142, 0.4492], ["Ga", 0.7769, 0.2732, 0.4432], ["Ga", 0.5118, 0.5248, 0.4353], ["Ga", 0.7132, 0.7302, 0.4398], ["As", 0.1269, 0.3754, 0.398], ["As", 0.372, 0.1335, 0.4038], ["As", 0.1176, 0.8738, 0.3996], ["As", 0.3591, 0.6282, 0.3982], ["As", 0.6273, 0.3741, 0.3987], ["As", 0.8774, 0.1265, 0.4003], ["As", 0.6144, 0.8844, 0.4005], ["As", 0.8628, 0.6328, 0.395], ["Ga", 0.9995, 0.25, 0.3544], ["Ga", 0.2526, 0.9999, 0.357], ["Ga", 0.9969, 0.7524, 0.3534], ["Ga", 0.2491, 0.498, 0.3532], ["Ga", 0.499, 0.2475, 0.356], ["Ga", 0.7474, 0.0002, 0.3559], ["Ga", 0.4948, 0.7549, 0.3557], ["Ga", 0.7482, 0.4974, 0.3529], ["As", 0.125, 0.125, 0.3098], ["As", 0.375, 0.375, 0.3098], ["As", 0.125, 0.625, 0.3098], ["As", 0.375, 0.875, 0.3098], ["As", 0.625, 0.125, 0.3098], ["As", 0.875, 0.375, 0.3098], ["As", 0.625, 0.625, 0.3098], ["As", 0.875, 0.875, 0.3098], ["Ga", 0.0, 0.0, 0.2656], ["Ga", 0.25, 0.25, 0.2656], ["Ga", 0.0, 0.5, 0.2656], ["Ga", 0.25, 0.75, 0.2656], ["Ga", 0.5, 0.0, 0.2656], ["Ga", 0.75, 0.25, 0.2656], ["Ga", 0.5, 0.5, 0.2656], ["Ga", 0.75, 0.75, 0.2656], ["As", 0.125, 0.375, 0.2213], ["As", 0.375, 0.125, 0.2213], ["As", 0.125, 0.875, 0.2213], ["As", 0.375, 0.625, 0.2213], ["As", 0.625, 0.375, 0.2213], ["As", 0.875, 0.125, 0.2213], ["As", 0.625, 0.875, 0.2213], ["As", 0.875, 0.625, 0.2213], ["Ga", 0.0, 0.25, 0.1771], ["Ga", 0.25, 0.0, 0.1771], ["Ga", 0.0, 0.75, 0.1771], ["Ga", 0.25, 0.5, 0.1771], ["Ga", 0.5, 0.25, 0.1771], ["Ga", 0.75, 0.0, 0.1771], ["Ga", 0.5, 0.75, 0.1771], ["Ga", 0.75, 0.5, 0.1771], ["As", 0.125, 0.125, 0.1328], ["As", 0.375, 0.375, 0.1328], ["As", 0.125, 0.625, 0.1328], ["As", 0.375, 0.875, 0.1328], ["As", 0.625, 0.125, 0.1328], ["As", 0.875, 0.375, 0.1328], ["As", 0.625, 0.625, 0.1328], ["As", 0.875, 0.875, 0.1328], ["Ga", 0.006, 0.9953, 0.0886], ["Ga", 0.2538, 0.2481, 0.0872], ["Ga", 0.0012, 0.4988, 0.0875], ["Ga", 0.2467, 0.7491, 0.0897], ["Ga", 0.5012, 0.9997, 0.0895], ["Ga", 0.7535, 0.2505, 0.0899], ["Ga", 0.4987, 0.4992, 0.0896], ["Ga", 0.7533, 0.7492, 0.0888], ["As", 0.128, 0.3729, 0.043], ["As", 0.3815, 0.1208, 0.0423], ["As", 0.1278, 0.8705, 0.0432], ["As", 0.3693, 0.6205, 0.0483], ["As", 0.6282, 0.3769, 0.0461], ["As", 0.8844, 0.1271, 0.0477], ["As", 0.6275, 0.874, 0.0472], ["As", 0.8817, 0.6323, 0.0425], ["Ga", 0.9895, 0.2597, 0.0007], ["Ga", 0.2851, 0.9634, 0.0019], ["Ga", 0.0252, 0.7327, 0.9953], ["Ga", 0.2382, 0.5143, 0.0011], ["Ga", 0.5448, 0.2168, 0.0059], ["Ga", 0.7552, 0.004, 0.0082], ["Ga", 0.4804, 0.7617, 0.009], ["Ga", 0.7676, 0.4888, 0.0045], ["O", 0.9647, 0.986, 0.4911], ["O", 0.1397, 0.1276, 0.4657], ["O", 0.1789, 0.3866, 0.7272], ["O", 0.3669, 0.1678, 0.8185], ["O", 0.1967, 0.016, 0.9574], ["O", 0.6597, 0.1173, 0.982], ["O", 0.1798, 0.1057, 0.7281], ["O", 0.6362, 0.7785, 0.8], ["Ta", 0.5318, 0.9963, 0.6241], ["O", 0.5369, 0.277, 0.5459], ["O", 0.0733, 0.8857, 0.7229], ["Ta", 0.2386, 0.4209, 0.671], ["O", 0.1633, 0.2781, 0.6558], ["O", 0.4201, 0.187, 0.7352], ["O", 0.7255, 0.1932, 0.592], ["Ta", 0.4766, 0.8331, 0.7969], ["O", 0.9847, 0.6122, 0.5889], ["Ta", 0.3808, 0.6941, 0.6939], ["O", 0.5437, 0.0407, 0.5683], ["O", 0.8242, 0.8311, 0.8606], ["O", 0.0056, 0.9648, 0.8961], ["O", 0.5297, 0.2781, 0.9513], ["O", 0.6522, 0.892, 0.6379], ["O", 0.0196, 0.421, 0.5292], ["O", 0.5586, 0.6461, 0.9771], ["Ta", 0.1693, 0.9485, 0.9063], ["O", 0.5713, 0.1959, 0.8689], ["O", 0.6674, 0.1654, 0.7227], ["O", 0.3098, 0.4203, 0.961], ["Ta", 0.9534, 0.5954, 0.6477], ["O", 0.0163, 0.6245, 0.8609], ["Ta", 0.7976, 0.8415, 0.8038], ["O", 0.0832, 0.606, 0.4673], ["O", 0.5182, 0.5508, 0.8054], ["O", 0.8235, 0.7382, 0.6551], ["O", 0.4454, 0.4454, 0.4806], ["O", 0.533, 0.7194, 0.6714], ["O", 0.2396, 0.9314, 0.5678], ["O", 0.5354, 0.6302, 0.8862], ["O", 0.6306, 0.9141, 0.7197], ["O", 0.887, 0.4249, 0.8674], ["O", 0.8223, 0.8167, 0.7368], ["O", 0.8532, 0.4728, 0.6514], ["O", 0.7514, 0.5138, 0.944], ["O", 0.602, 0.6346, 0.4595], ["O", 0.4396, 0.4259, 0.8772], ["O", 0.8793, 0.5853, 0.5115], ["O", 0.885, 0.3975, 0.4596], ["O", 0.1647, 0.038, 0.6414], ["Ta", 0.189, 0.5155, 0.7655], ["Ta", 0.3967, 0.335, 0.9225], ["O", 0.6729, 0.6366, 0.7263], ["O", 0.0241, 0.4931, 0.9287], ["Ta", 0.891, 0.9034, 0.6294], ["O", 0.9683, 0.8931, 0.7917], ["O", 0.3855, 0.8573, 0.9806], ["Ta", 0.0657, 0.1666, 0.6268], ["O", 0.2928, 0.4987, 0.8088], ["O", 0.0416, 0.8366, 0.6366], ["Ta", 0.8663, 0.8907, 0.5208], ["Ta", 0.8967, 0.3708, 0.9258], ["O", 0.9553, 0.0429, 0.6072], ["O", 0.3283, 0.2026, 0.9031], ["Ta", 0.0572, 0.0241, 0.7576], ["O", 0.1585, 0.0533, 0.8023], ["Ta", 0.3965, 0.5749, 0.8512], ["Ta", 0.3101, 0.1005, 0.7687], ["O", 0.4252, 0.9318, 0.492], ["O", 0.2149, 0.7231, 0.602], ["O", 0.6535, 0.3286, 0.6598], ["O", 0.2915, 0.9893, 0.8714], ["Ta", 0.7577, 0.0357, 0.7303], ["Ta", 0.4364, 0.0842, 0.8666], ["O", 0.8874, 0.6801, 0.7949], ["Ta", 0.0305, 0.6272, 0.531], ["O", 0.5788, 0.3918, 0.7378], ["O", 0.1854, 0.7898, 0.9096], ["Ta", 0.8382, 0.4213, 0.5198], ["O", 0.3771, 0.9523, 0.7683], ["O", 0.7277, 0.7738, 0.9289], ["Ta", 0.7879, 0.3085, 0.6272], ["Ta", 0.1063, 0.6295, 0.9108], ["O", 0.3974, 0.3557, 0.6764], ["Ta", 0.634, 0.5215, 0.7662], ["O", 0.6805, 0.483, 0.5223], ["O", 0.434, 0.7391, 0.7471], ["O", 0.1032, 0.5209, 0.6564], ["O", 0.1051, 0.2327, 0.575], ["O", 0.7697, 0.4832, 0.7963], ["O", 0.5187, 0.1296, 0.6575], ["Ta", 0.3128, 0.5945, 0.5873], ["O", 0.8774, 0.3794, 0.9886], ["O", 0.9767, 0.748, 0.939], ["Ta", 0.8661, 0.8865, 0.9175], ["O", 0.7646, 0.0227, 0.5321], ["O", 0.8338, 0.39, 0.5771], ["O", 0.4009, 0.7231, 0.5559], ["Ta", 0.9927, 0.7576, 0.7478], ["O", 0.2298, 0.772, 0.4936], ["O", 0.2512, 0.3173, 0.5038], ["O", 0.268, 0.8037, 0.679], ["O", 0.7801, 0.8054, 0.4844], ["O", 0.834, 0.8471, 0.579], ["O", 0.1495, 0.6316, 0.9752], ["Ta", 0.5276, 0.4311, 0.5297], ["Ta", 0.5264, 0.2646, 0.6973], ["O", 0.7461, 0.9936, 0.7896], ["O", 0.9744, 0.647, 0.7058], ["O", 0.0396, 0.4595, 0.792], ["O", 0.4605, 0.5147, 0.573], ["O", 0.7627, 0.0225, 0.9072], ["O", 0.508, 0.961, 0.8348], ["O", 0.8596, 0.9258, 0.9749], ["Ta", 0.2131, 0.8804, 0.6269], ["O", 0.9143, 0.1016, 0.7464], ["Ta", 0.6518, 0.1407, 0.535], ["O", 0.3898, 0.9198, 0.6283], ["O", 0.3423, 0.5755, 0.6463], ["O", 0.2575, 0.5816, 0.8874], ["Ta", 0.6516, 0.1408, 0.9177], ["O", 0.3876, 0.74, 0.8325], ["Ta", 0.6447, 0.638, 0.9293], ["O", 0.2978, 0.561, 0.72], ["O", 0.761, 0.2733, 0.9188], ["O", 0.5103, 0.0424, 0.9194], ["Ta", 0.1682, 0.3711, 0.5485], ["Ta", 0.33, 0.849, 0.5282], ["O", 0.8284, 0.9847, 0.6779], ["O", 0.2552, 0.4199, 0.5983], ["O", 0.5893, 0.1127, 0.4817], ["O", 0.0087, 0.7851, 0.5292], ["Ta", 0.6868, 0.7799, 0.6905], ["O", 0.1956, 0.5547, 0.5426], ["O", 0.9227, 0.2348, 0.6503], ["O", 0.7613, 0.2652, 0.5035], ["O", 0.1279, 0.6715, 0.7698], ["Ta", 0.9221, 0.5286, 0.823], ["O", 0.9998, 0.2506, 0.942]]}, "structure_after_r2scan": {"lattice_angstrom": [[11.336, 0.0, 0.0], [0.0, 11.336, 0.0], [0.0, 0.0, 32.014]], "sites_fractional": [["Ga", 0.0315, 0.0251, 0.4368], ["Ga", 0.2254, 0.2347, 0.4483], ["Ga", 0.9947, 0.5044, 0.4311], ["Ga", 0.2001, 0.7103, 0.4402], ["Ga", 0.5068, 0.0078, 0.4477], ["Ga", 0.7831, 0.2719, 0.4411], ["Ga", 0.5102, 0.5182, 0.4337], ["Ga", 0.7112, 0.7277, 0.442], ["As", 0.1298, 0.3718, 0.3975], ["As", 0.3749, 0.1302, 0.4042], ["As", 0.1276, 0.872, 0.3963], ["As", 0.3603, 0.6251, 0.3973], ["As", 0.6304, 0.372, 0.3983], ["As", 0.8781, 0.1266, 0.3975], ["As", 0.6192, 0.8808, 0.3996], ["As", 0.8639, 0.636, 0.3961], ["Ga", 0.0007, 0.2515, 0.3534], ["Ga", 0.2571, 0.0017, 0.3556], ["Ga", 0.9979, 0.753, 0.3531], ["Ga", 0.2485, 0.4969, 0.3525], ["Ga", 0.4994, 0.2478, 0.3558], ["Ga", 0.748, 0.9997, 0.3549], ["Ga", 0.4957, 0.7531, 0.3554], ["Ga", 0.7501, 0.4998, 0.3533], ["As", 0.125, 0.125, 0.3098], ["As", 0.375, 0.375, 0.3098], ["As", 0.125, 0.625, 0.3098], ["As", 0.375, 0.875, 0.3098], ["As", 0.625, 0.125, 0.3098], ["As", 0.875, 0.375, 0.3098], ["As", 0.625, 0.625, 0.3098], ["As", 0.875, 0.875, 0.3098], ["Ga", 0.0, 0.0, 0.2656], ["Ga", 0.25, 0.25, 0.2656], ["Ga", 0.0, 0.5, 0.2656], ["Ga", 0.25, 0.75, 0.2656], ["Ga", 0.5, 0.0, 0.2656], ["Ga", 0.75, 0.25, 0.2656], ["Ga", 0.5, 0.5, 0.2656], ["Ga", 0.75, 0.75, 0.2656], ["As", 0.125, 0.375, 0.2213], ["As", 0.375, 0.125, 0.2213], ["As", 0.125, 0.875, 0.2213], ["As", 0.375, 0.625, 0.2213], ["As", 0.625, 0.375, 0.2213], ["As", 0.875, 0.125, 0.2213], ["As", 0.625, 0.875, 0.2213], ["As", 0.875, 0.625, 0.2213], ["Ga", 0.0, 0.25, 0.1771], ["Ga", 0.25, 0.0, 0.1771], ["Ga", 0.0, 0.75, 0.1771], ["Ga", 0.25, 0.5, 0.1771], ["Ga", 0.5, 0.25, 0.1771], ["Ga", 0.75, 0.0, 0.1771], ["Ga", 0.5, 0.75, 0.1771], ["Ga", 0.75, 0.5, 0.1771], ["As", 0.125, 0.125, 0.1328], ["As", 0.375, 0.375, 0.1328], ["As", 0.125, 0.625, 0.1328], ["As", 0.375, 0.875, 0.1328], ["As", 0.625, 0.125, 0.1328], ["As", 0.875, 0.375, 0.1328], ["As", 0.625, 0.625, 0.1328], ["As", 0.875, 0.875, 0.1328], ["Ga", 0.0054, 0.995, 0.0885], ["Ga", 0.2538, 0.248, 0.0874], ["Ga", 0.0002, 0.4992, 0.0876], ["Ga", 0.246, 0.749, 0.0892], ["Ga", 0.5011, 0.9995, 0.0893], ["Ga", 0.7531, 0.2509, 0.0896], ["Ga", 0.4984, 0.4992, 0.0894], ["Ga", 0.7526, 0.7493, 0.0887], ["As", 0.1267, 0.3722, 0.043], ["As", 0.3808, 0.121, 0.0416], ["As", 0.1255, 0.8695, 0.0421], ["As", 0.3674, 0.6182, 0.0473], ["As", 0.6264, 0.3758, 0.045], ["As", 0.883, 0.1262, 0.0471], ["As", 0.6252, 0.872, 0.0464], ["As", 0.8809, 0.6318, 0.0416], ["Ga", 0.9894, 0.2587, 0.0006], ["Ga", 0.2835, 0.9636, 0.0016], ["Ga", 0.0247, 0.7294, 0.9938], ["Ga", 0.2363, 0.5109, 0.0], ["Ga", 0.5443, 0.215, 0.0046], ["Ga", 0.7528, 0.0027, 0.0079], ["Ga", 0.4767, 0.7614, 0.008], ["Ga", 0.7669, 0.4872, 0.0039], ["O", 0.9492, 0.9343, 0.4726], ["O", 0.1231, 0.1251, 0.465], ["O", 0.1894, 0.3789, 0.7247], ["O", 0.3741, 0.1588, 0.8147], ["O", 0.1956, 0.015, 0.9564], ["O", 0.6578, 0.1143, 0.9803], ["O", 0.1869, 0.0916, 0.7236], ["O", 0.642, 0.7735, 0.7988], ["Ta", 0.5453, 0.9885, 0.6212], ["O", 0.5565, 0.2696, 0.542], ["O", 0.0822, 0.8743, 0.7209], ["Ta", 0.2507, 0.4189, 0.6691], ["O", 0.1786, 0.2732, 0.6536], ["O", 0.4274, 0.1791, 0.7309], ["O", 0.7406, 0.1846, 0.5904], ["Ta", 0.482, 0.8272, 0.7952], ["O", 0.9976, 0.6045, 0.5869], ["Ta", 0.3913, 0.6865, 0.6916], ["O", 0.5688, 0.0276, 0.5651], ["O", 0.8306, 0.8273, 0.8586], ["O", 0.0045, 0.9631, 0.8956], ["O", 0.5272, 0.274, 0.9497], ["O", 0.6597, 0.8813, 0.6374], ["O", 0.0264, 0.4149, 0.5273], ["O", 0.5573, 0.6489, 0.9755], ["Ta", 0.1681, 0.9463, 0.9057], ["O", 0.5704, 0.1899, 0.8672], ["O", 0.6754, 0.1563, 0.7202], ["O", 0.3046, 0.4157, 0.9594], ["Ta", 0.9639, 0.5905, 0.6453], ["O", 0.0194, 0.6192, 0.8593], ["Ta", 0.8043, 0.8325, 0.8022], ["O", 0.0891, 0.6044, 0.465], ["O", 0.5247, 0.5442, 0.804], ["O", 0.8348, 0.7294, 0.653], ["O", 0.4508, 0.4361, 0.4799], ["O", 0.544, 0.7075, 0.6697], ["O", 0.2479, 0.9265, 0.5648], ["O", 0.5355, 0.6243, 0.885], ["O", 0.6388, 0.9051, 0.7181], ["O", 0.8913, 0.4193, 0.8661], ["O", 0.8302, 0.8073, 0.7347], ["O", 0.8649, 0.4674, 0.6485], ["O", 0.7513, 0.5116, 0.943], ["O", 0.5942, 0.6333, 0.457], ["O", 0.4397, 0.4201, 0.8761], ["O", 0.8918, 0.5839, 0.5093], ["O", 0.889, 0.3973, 0.4568], ["O", 0.181, 0.0316, 0.6382], ["Ta", 0.1955, 0.506, 0.7638], ["Ta", 0.3933, 0.3306, 0.9214], ["O", 0.6787, 0.6286, 0.7257], ["O", 0.0244, 0.49, 0.9271], ["Ta", 0.904, 0.8971, 0.6277], ["O", 0.9755, 0.8864, 0.789], ["O", 0.3829, 0.8579, 0.9795], ["Ta", 0.0806, 0.1619, 0.626], ["O", 0.3004, 0.4902, 0.8066], ["O", 0.0556, 0.8279, 0.6334], ["Ta", 0.8674, 0.8789, 0.5177], ["Ta", 0.8964, 0.3683, 0.9256], ["O", 0.97, 0.0363, 0.6071], ["O", 0.3271, 0.199, 0.8999], ["Ta", 0.0644, 0.0153, 0.755], ["O", 0.1655, 0.0508, 0.7988], ["Ta", 0.4012, 0.5691, 0.8497], ["Ta", 0.318, 0.0935, 0.7648], ["O", 0.4292, 0.9247, 0.4894], ["O", 0.2282, 0.717, 0.5972], ["O", 0.6646, 0.3218, 0.6573], ["O", 0.288, 0.9862, 0.8695], ["Ta", 0.7661, 0.0277, 0.7285], ["Ta", 0.4343, 0.0788, 0.8656], ["O", 0.8946, 0.6734, 0.7933], ["Ta", 0.0429, 0.6254, 0.5286], ["O", 0.5864, 0.3822, 0.7355], ["O", 0.1839, 0.7872, 0.9093], ["Ta", 0.8465, 0.4197, 0.5173], ["O", 0.3859, 0.9463, 0.7645], ["O", 0.7271, 0.772, 0.9261], ["Ta", 0.7996, 0.3024, 0.6249], ["Ta", 0.1089, 0.6259, 0.9095], ["O", 0.41, 0.3505, 0.6729], ["Ta", 0.64, 0.5116, 0.7648], ["O", 0.6896, 0.4826, 0.5163], ["O", 0.4402, 0.7341, 0.7449], ["O", 0.114, 0.5153, 0.6548], ["O", 0.1137, 0.2263, 0.5737], ["O", 0.7776, 0.4759, 0.7939], ["O", 0.5297, 0.1231, 0.6539], ["Ta", 0.3248, 0.5854, 0.5838], ["O", 0.876, 0.3766, 0.9879], ["O", 0.9743, 0.7453, 0.9375], ["Ta", 0.8655, 0.8833, 0.9169], ["O", 0.7982, 0.0297, 0.5279], ["O", 0.8344, 0.3872, 0.5746], ["O", 0.4127, 0.71, 0.5512], ["Ta", 0.0019, 0.7477, 0.7466], ["O", 0.2323, 0.766, 0.4929], ["O", 0.2554, 0.3054, 0.5018], ["O", 0.2828, 0.7988, 0.6751], ["O", 0.7544, 0.7919, 0.4925], ["O", 0.8388, 0.849, 0.5781], ["O", 0.1488, 0.6291, 0.9737], ["Ta", 0.5401, 0.4246, 0.5273], ["Ta", 0.5363, 0.258, 0.694], ["O", 0.7547, 0.9854, 0.7873], ["O", 0.9848, 0.6396, 0.7039], ["O", 0.0469, 0.4499, 0.7907], ["O", 0.4724, 0.503, 0.5717], ["O", 0.7598, 0.0181, 0.9047], ["O", 0.5059, 0.9529, 0.8339], ["O", 0.856, 0.9265, 0.9733], ["Ta", 0.2253, 0.8741, 0.6233], ["O", 0.923, 0.0948, 0.7431], ["Ta", 0.6703, 0.1336, 0.5324], ["O", 0.4034, 0.9118, 0.6224], ["O", 0.3513, 0.5697, 0.6436], ["O", 0.2588, 0.579, 0.8848], ["Ta", 0.6515, 0.1375, 0.9162], ["O", 0.3901, 0.7324, 0.8294], ["Ta", 0.6443, 0.6358, 0.9285], ["O", 0.305, 0.5546, 0.7174], ["O", 0.7618, 0.2688, 0.9172], ["O", 0.5084, 0.0374, 0.9177], ["Ta", 0.175, 0.3643, 0.5462], ["Ta", 0.3389, 0.8398, 0.5262], ["O", 0.836, 0.9748, 0.676], ["O", 0.263, 0.4147, 0.5958], ["O", 0.6046, 0.0988, 0.4802], ["O", 0.0143, 0.7825, 0.5295], ["Ta", 0.6973, 0.7716, 0.6891], ["O", 0.2064, 0.5467, 0.5392], ["O", 0.936, 0.2309, 0.6478], ["O", 0.7735, 0.262, 0.5011], ["O", 0.137, 0.6629, 0.7684], ["Ta", 0.9287, 0.5194, 0.8217], ["O", 0.9998, 0.2493, 0.9416]]}, "definitions": "The barrier for holes is the channel's valence edge less the insulator's, and that for electrons is the insulator's conduction edge less the channel's. By our own rule, the glass's valence edge passes over one filled level for every 20 anions, which in oxides usually puts it 0.2 to 0.7 eV under the highest, and with nitrogen can put it further. Its conduction edge passes over up to as many empty levels that are spread over fewer than ten atoms.", "run_times": ["r²SCAN and HSE06 on the channel's crystal in our DFT code (8 atoms): 46 s on 16 vCPUs (Intel Xeon).", "melt, quench and vibrations of the glass with PET-MAD, 6 runs (98 atoms): 900 to 1,981 s each on 4 vCPUs (AMD EPYC, Intel Xeon).", "r²SCAN relaxation of the glass in our DFT code, 6 runs (98 atoms): 135 to 507 s each on 16 vCPUs (AMD EPYC, Intel Xeon).", "levels of the glass in our DFT code, once with HSE06 and twice with dielectric-dependent PBE0, 6 runs (98 atoms): 205 to 414 s each on 16 vCPUs (AMD EPYC).", "melt and quench of the insulator on the channel with PET-MAD, 10 runs (226 atoms): 591 to 1,848 s each on 16 vCPUs (AMD EPYC, Intel Xeon).", "r²SCAN relaxation of the stack in our DFT code, 10 runs (226 atoms): 220 to 1,023 s each on 16 vCPUs (AMD EPYC, Intel Xeon)."]}